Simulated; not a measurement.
{"formula": "BaCa2Ag4", "space_group": "Immm", "property": "plasma frequency and Fermi velocity", "method": {"name": "r²SCAN", "program": "The DFT code and BoltzTraP2 26.3.1", "known_error": "In our tests on 28 metals, its plasma frequencies missed the measured ones by 13% in the median and were mostly too high, most of all in the magnets Fe and FeSn, at 1.7 and 2.6 times the measured."}, "notes": ["BoltzTraP2 interpolated the bands from 477 irreducible k-points. The sums over the Fermi surface are at 300 K, without spin–orbit coupling. The plasma frequency is Drude's, unscreened. All electrons are taken to have one mean free path λ, which isn't calculated. Correlations that make electrons heavier are left out."], "structure": {"cell": {"a": 4.219, "b": 4.686, "c": 19.864}, "sites": [["Ba", "2a", 0, 0, 0], ["Ca", "4j", 0.5, 0, 0.311], ["Ag", "4i", 0, 0, 0.4282], ["Ag", "4j", 0.5, 0, 0.1512]], "relaxed_in": "r²SCAN", "starting_structure": "a calculated one from the Alexandria database"}, "values": {"plasma_frequency_eV": 3.83, "rms_fermi_velocity_1e5_m_per_s": 6.1, "resistivity_times_mean_free_path_1e-16_ohm_m2": 21.9, "lowest_plasma_frequency_eV": 3.45, "highest_plasma_frequency_eV": 4.23, "resistivity_times_mean_free_path_along_best_axis_1e-16_ohm_m2": 18.8, "resistivity_times_mean_free_path_along_worst_axis_1e-16_ohm_m2": 27.1}, "ground_state": {"method": "r²SCAN", "program": "dft", "energy_above_hull_meV_per_atom": 17, "magnetic_order": "none"}, "notes_on_the_results": {"notes": ["The plasma frequency is 4.23 eV along b, 3.76 along c and 3.45 along a, with a root mean square of 3.83. On their own k-mesh, these sums have 0.42 states per eV and atom at the Fermi level.", "The resistivity times λ is 18.8 × 10⁻¹⁶ Ω m² along b, 21.5 along c and 27.1 along a, with a harmonic mean of 21.9."]}, "run_times": {"this_property": ["r²SCAN single point with band energies (7 atoms, 240 k-points, bands at 76 k-points): 25 s on 4 vCPUs (AMD EPYC).", "r²SCAN single point with band energies, 4 runs (7 atoms, 240 k-points): from 15 s (bands at 186 k-points) to 23 s (bands at 320 k-points) on 16 vCPUs (AMD EPYC), summing to 72 s.", "BoltzTraP2, band interpolation and Boltzmann transport, 3 runs (7 atoms, 6 bands): from 10 s (186 irreducible k-points) to 23 s (477 irreducible k-points) on 4 vCPUs (Intel Xeon), summing to 49 s.", "Together these used 24 vCPU-minutes."]}}